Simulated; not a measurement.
{"conductor": "Mo (bcc)", "boundary": "Σ83 (992)[1-10] symmetric tilt boundary", "disorientation_deg": 17.9, "series": ["The resistance of grain boundaries in Mo (bcc): symmetric tilt about [1-10]", "The resistance of the Σ83 (992)[1-10] symmetric tilt boundary in cubic conductors"], "method": "Landauer transmission at zero bias between two semi-infinite perfect crystals, from plane-wave PAW DFT in our DFT code, in r²SCAN, PBEsol and LAK (the meta-GGA of Lebeda, Aschebrock and Kümmel), all on one structure. The junction's potential comes from a slab of 222 atoms, with about 15 Å or more of each crystal, k-points that span 38 Å or more, a Gaussian smearing of 0.1 eV and no search for lower electronic states. The program then solved that slab again with Fermi–Dirac occupations at 300 K, on k-points that it chose for an error of 1% in the resistance (55 inequivalent ones in r²SCAN, where the table of runs counts the first run's). Each crystal's potential comes from a bulk run of its own. The plane waves fade out smoothly around 450 eV in r²SCAN, 300 eV in PBEsol and 570 eV in LAK. The conductance per area, G, is averaged over the electrons' energies at 300 K, with the atoms at rest, and is summed over 309 inequivalent k-points in r²SCAN, which the program refined. With G₁ and G₂ the perfect crystals' ballistic conductances, the specific resistance is 1/G − (1/G₁ + 1/G₂)/2, a formula that takes the arriving electrons' directions to be randomised. 1 fΩ m² is 10⁻¹⁵ Ω m².", "structure_found_by": "The clean boundary is flat, ordered and at 0 K. 1,223 trials on interatomic potentials, ranked by the learned potential PET-MAD, proposed its forms. r²SCAN relaxed the best in a periodic bicrystal, whose boundaries are about 12 Å apart, and this is the lowest that ended soundly, or the simplest that ties with it. It was then set between two perfect crystals at r²SCAN's lattice, which were held at the offset of that bicrystal's grains, and r²SCAN relaxed the 25 Å between them again, in a slab with about 7 Å or more of each.", "tests": "On 15 ordered grain boundaries in 11 conductors, 25 Å of each crystal in the slab changed the resistance by at most 0.5%. Relaxing a region about 10 Å thicker around each of those boundaries changed its resistance by at most 2%. As a second code, SIESTA with TBtrans repeated 200 of our smaller ordered boundaries in PBEsol, on the same structures and by the same formula. Of those, 95 had a guest, and 183 were drawn at random. It gave no result on 2 more. Our DFT code's whole resistance differed from SIESTA's by a median 1.3%, and by at most 20%.", "lab_check": "This method missed its lab check. As a share of what measured polycrystals show for each boundary crossed, which is itself uncertain by up to twofold, the median resistance of clean coincidence boundaries was about 90% in Al, 20% in Cu and 20% in Ni. Against less certain measurements it was about 50% in Au and 80% in Mo. Aluminium's coherent twin resisted 9 times as much as in its one measurement, in each of two programs. Earlier studies by this method missed too, as real boundaries in bulk metals resisted more than the calculated ones.", "doubts": ["Some of these results are doubtful; see the notes after them."], "results": {"r²SCAN": {"specific_resistance_fOhm_m2": 0.771, "conductance_per_fOhm_m2": 0.6163, "perfect_crystal's_ballistic_conductance_per_fOhm_m2": 1.17, "percent_of_channels_reflected": 47.5, "program's_estimate_of_the_k_sum's_error_in_the_conductance_percent": 0.7}, "PBEsol": {"specific_resistance_fOhm_m2": 0.737, "conductance_per_fOhm_m2": 0.6407, "perfect_crystal's_ballistic_conductance_per_fOhm_m2": 1.21, "percent_of_channels_reflected": 47.2, "program's_estimate_of_the_k_sum's_error_in_the_conductance_percent": 0.9}, "LAK": {"specific_resistance_fOhm_m2": 0.818, "conductance_per_fOhm_m2": 0.5867, "perfect_crystal's_ballistic_conductance_per_fOhm_m2": 1.13, "percent_of_channels_reflected": 48.0, "program's_estimate_of_the_k_sum's_error_in_the_conductance_percent": 0.7}}, "range_across_methods_as_percent_of_their_mean": 10.4, "resistivity_that_one_such_boundary_across_a_line_every_10_nm_would_add_uOhm_cm": {"r²SCAN": 7.71, "PBEsol": 7.37, "LAK": 8.18}, "copper_calculated_likewise": {"boundary": "Σ5 (210)[001] symmetric tilt boundary", "specific_resistance_fOhm_m2": {"r²SCAN": 0.142, "PBEsol": 0.14, "LAK": 0.146}, "this_boundary's_over_that": {"r²SCAN": 5.4, "PBEsol": 5.3, "LAK": 5.6}}, "the_boundary": {"about": "In r²SCAN, for the clean boundary in the periodic bicrystal. A bond joins atoms within 3.8 Å. An atom is disturbed if its neighbours lie, as a root mean square, over a tenth of the shortest bond from their places in either grain.", "lattice_constants_A": [3.151, 3.151, 3.151], "energy_J_m2": 1.888, "excess_volume_A3_per_A2": 0.19, "repeat's_area_A2": 64.0, "the_boundary's_plane_is": "a glide plane", "disturbed_atoms_per_nm2": 31.3, "net_bonds_missing_per_nm2": 3.1, "shortest_distances_A": {"bicrystal": {"Mo–Mo": 2.39}, "bulk": {"Mo–Mo": 2.73}}}, "its_electrons": {"method": "r²SCAN", "percent_reflected_at_0.15_eV_below_the_Fermi_level_at_it_and_0.15_eV_above": [44, 48, 51], "least_and_most_Bader_charge_e": {"between_the_crystals": {"Mo": [-0.19, 0.08]}, "in_the_lower_crystal": {"Mo": 0.02}}}, "structure": {"repeat_in_the_plane_A": [[4.4559, 0.0, 0.0], [0.0, 14.3525, 0.0]], "lower_crystal": {"fills_the_heights_below_A": 0.096, "vectors_A": [[-4.4559, 0.0, 0.0], [0.0, -14.3525, 0.0], [2.2279, -1.5563, 0.2445]], "atoms_A": [["Mo", 3.342, 11.542, 6.087]]}, "atoms_between_A": [["Mo", 3.342, 5.834, 0.217], ["Mo", 1.114, 4.28, 0.457], ["Mo", 3.342, 2.724, 0.705], ["Mo", 1.114, 1.177, 0.962], ["Mo", 3.342, 13.975, 1.206], ["Mo", 1.114, 12.427, 1.453], ["Mo", 3.342, 10.873, 1.686], ["Mo", 1.114, 9.318, 1.922], ["Mo", 3.342, 7.755, 2.158], ["Mo", 1.114, 6.191, 2.397], ["Mo", 3.342, 4.628, 2.645], ["Mo", 1.114, 3.068, 2.906], ["Mo", 3.342, 1.517, 3.171], ["Mo", 1.114, 14.319, 3.427], ["Mo", 3.342, 12.777, 3.676], ["Mo", 1.114, 11.224, 3.898], ["Mo", 3.342, 9.673, 4.118], ["Mo", 1.114, 8.104, 4.339], ["Mo", 3.342, 6.533, 4.581], ["Mo", 1.114, 4.968, 4.829], ["Mo", 3.342, 3.409, 5.1], ["Mo", 1.114, 1.862, 5.38], ["Mo", 3.342, 0.313, 5.657], ["Mo", 1.114, 13.13, 5.91], ["Mo", 3.342, 11.583, 6.119], ["Mo", 1.114, 10.033, 6.312], ["Mo", 3.342, 8.456, 6.511], ["Mo", 1.114, 6.884, 6.736], ["Mo", 3.342, 5.314, 7.009], ["Mo", 1.114, 3.762, 7.287], ["Mo", 3.342, 2.199, 7.585], ["Mo", 1.114, 0.646, 7.886], ["Mo", 3.342, 13.463, 8.194], ["Mo", 1.114, 11.93, 8.384], ["Mo", 3.342, 10.356, 8.517], ["Mo", 1.114, 8.805, 8.631], ["Mo", 3.342, 7.197, 8.887], ["Mo", 1.114, 5.664, 9.186], ["Mo", 3.342, 4.175, 9.49], ["Mo", 1.114, 2.648, 9.698], ["Mo", 3.342, 0.956, 10.103], ["Mo", 1.114, 13.756, 10.518], ["Mo", 3.342, 12.13, 10.679], ["Mo", 1.114, 10.58, 10.72], ["Mo", 3.342, 9.006, 10.795], ["Mo", 1.114, 7.469, 10.913], ["Mo", 3.342, 6.199, 11.74], ["Mo", 1.114, 4.706, 11.803], ["Mo", 3.342, 3.166, 11.873], ["Mo", 1.114, 1.655, 11.967], ["Mo", 1.114, 8.831, 12.871], ["Mo", 3.342, 10.342, 12.964], ["Mo", 1.114, 11.882, 13.035], ["Mo", 3.342, 13.375, 13.098], ["Mo", 1.114, 0.293, 13.925], ["Mo", 3.342, 1.829, 14.043], ["Mo", 1.114, 3.404, 14.117], ["Mo", 3.342, 4.954, 14.158], ["Mo", 1.114, 6.58, 14.319], ["Mo", 3.342, 8.132, 14.734], ["Mo", 1.114, 9.824, 15.14], ["Mo", 3.342, 11.351, 15.347], ["Mo", 1.114, 12.84, 15.652], ["Mo", 3.342, 0.021, 15.95], ["Mo", 1.114, 1.628, 16.207], ["Mo", 3.342, 3.18, 16.32], ["Mo", 1.114, 4.754, 16.453], ["Mo", 3.342, 6.287, 16.643], ["Mo", 1.114, 7.823, 16.951], ["Mo", 3.342, 9.375, 17.253], ["Mo", 1.114, 10.938, 17.551], ["Mo", 3.342, 12.49, 17.829], ["Mo", 1.114, 14.06, 18.102], ["Mo", 3.342, 1.28, 18.326], ["Mo", 1.114, 2.857, 18.525], ["Mo", 3.342, 4.407, 18.718], ["Mo", 1.114, 5.954, 18.927], ["Mo", 3.342, 7.489, 19.18], ["Mo", 1.114, 9.038, 19.457], ["Mo", 3.342, 10.585, 19.738], ["Mo", 1.114, 12.144, 20.009], ["Mo", 3.342, 13.709, 20.257], ["Mo", 1.114, 0.927, 20.498], ["Mo", 3.342, 2.496, 20.719], ["Mo", 1.114, 4.048, 20.94], ["Mo", 3.342, 5.601, 21.162], ["Mo", 1.114, 7.142, 21.411], ["Mo", 3.342, 8.693, 21.666], ["Mo", 1.114, 10.244, 21.931], ["Mo", 3.342, 11.804, 22.193], ["Mo", 1.114, 13.367, 22.44], ["Mo", 3.342, 0.579, 22.68], ["Mo", 1.114, 2.142, 22.915], ["Mo", 3.342, 3.697, 23.152], ["Mo", 1.114, 5.251, 23.384], ["Mo", 3.342, 6.799, 23.632], ["Mo", 1.114, 8.353, 23.875], ["Mo", 3.342, 9.9, 24.132], ["Mo", 1.114, 11.456, 24.381], ["Mo", 3.342, 13.01, 24.621]], "upper_crystal": {"fills_the_heights_above_A": 24.742, "vectors_A": [[4.4559, 0.0, 0.0], [0.0, 14.3525, 0.0], [-2.2279, 1.5563, 0.2445]], "atoms_A": [["Mo", 1.114, 2.81, 18.506]]}}, "notes_on_the_results": {"doubts": ["In the transmission's longer slab r²SCAN leaves a force of 0.12 eV/Å on a relaxed atom."]}, "run_times": ["r²SCAN relaxation between two leads, in our DFT code (158 atoms): 25 s on one H200.", "r²SCAN transmission in our DFT code (222 atoms): 427 s on one H200.", "PBEsol transmission in our DFT code (222 atoms): 344 s on one H200.", "LAK transmission in our DFT code (222 atoms): 648 s on one H200."]}